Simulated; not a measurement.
{"material": "amorphous SiO₂/largely crystalline HfO₂ with an oxide layer of 50% Ba and 50% Y, at 3.6×10¹⁴ cations/cm²", "family": "thinner and thicker dipole layers between amorphous silica and largely crystalline hafnia", "design": {"dopant": "Y", "codopant": "Ba", "share": 50, "cations": 4}, "added_cations_1e14_per_cm2": {"Ba": 1.81, "Y": 1.81}, "method": "Learned potentials made this structure. NEP89 quenched the two films, and PET-MAD relaxed them, and then, with every mass set to 25 u, melted the middle of the stack at 5000 K, held it at 3200 K for 4.5 ps, cooled it to 1400 K in 9 ps and then to 100 K, and relaxed it. r²SCAN at 500 eV (PAW, Γ point, dipole correction) then relaxed it for up to 12 steps, towards 0.12 eV/Å. Atoms tagged 0 stayed where the potentials put them, and those tagged 2 moved as one body. The undoped stacks' and crystalline oxides' values were calculated beforehand in the DFT code, with the same PAW files. A threshold shift is the vacuum step of a blank, which is the same stack with a layer of HfO₂, less this stack's. The blank's layer has as many cations as this one. What HSE06 adds to the blank is taken from a blank with eight. No cell was tested for whether bonds still join the silica to the hafnia.", "check_against_measurements": "At this dose the method failed its check. With La, Al and Y, mean shifts from the blank were 0.165 V off, where predicting no shift gives 0.166, though the three came out in the measured order. From the stack with no layer, which wasn't the check's zero, they were 0.05 V off. The measured values were interpolated or scaled from other doses, and the other elements and quantities are unchecked at this one. No measured shift was compared for Ba. Measured with Y alone, in other stacks: −0.14 V for 0.1 nm of its oxide, and −0.22 V for 0.7 nm (Zheng et al., IEEE Transactions on Electron Devices, 2022).", "limits": "There is no silicon channel, gate metal or fixed charge, and the layer was put at the interface by hand. The potentials have no explicit long-range electrostatics. PET-MAD's energies favour large dipoles more than r²SCAN's do, so it probably exaggerates differences between layers. The slab's free faces can set its gap. The melt's height is fixed by an assumed volume for each oxide, which the added thickness mostly repeats.", "note": "This is one small glass. Its step scatters from glass to glass by 0.6 to 1.2 V, depending on the layer, so only the mean of many is a prediction. A state's shares are as the DFT code divides it among the atoms, and another division would give other shares.", "zero_of_the_shifts": "The blank only adds HfO₂ to HfO₂, which should shift nothing, yet its vacuum step lies 0.21 ± 0.05 V from that of the stack with no layer, for an unknown cause. So the zero of these shifts is unsure by about that much, and those from the blank were mostly more negative than the measured ones.", "threshold_shift_of_all_cells_V": {"mean": -0.535, "standard_error": 0.074, "cells": 128, "mean_from_the_stack_with_no_layer": -0.322}, "r2SCAN": {"vacuum_step_hafnia_less_silica_eV": -0.866, "slab_gap_eV": 3.904, "highest_filled_state_shares": {"Si": 0.04, "O": 0.95, "Hf": 0.0, "Ba": 0.01, "Y": 0.0}, "lowest_empty_state_shares": {"Si": 0.0, "O": 0.39, "Hf": 0.61, "Ba": 0.0, "Y": 0.0}, "threshold_shift_V": -0.877, "largest_force_left_eV_per_angstrom": 0.109, "dopants": {"Ba": {"effective_coordination_number": 4.99, "oxygen_bond_angstrom": 2.712, "share_of_its_oxygens_on_Si": 0.7, "share_of_its_oxygens_on_Hf": 0.5}, "Y": {"effective_coordination_number": 5.66, "oxygen_bond_angstrom": 2.242, "share_of_its_oxygens_on_Si": 0.4, "share_of_its_oxygens_on_Hf": 0.6}}, "Si_O_Si_bridges": 43, "oxygens_on_one_Si": 10, "O_O_bonds": 0}, "structure_from_the_learned_potentials": {"cell_angstrom": [10.5, 10.5, 28.0], "elements": "Si O O O O O O Si O Si O O Si O Si Si O O O O O O O Si O Si Si Si O Si O O Si O Si O O O Si Si O O O O O O Si Si O O O O O O Si Si O O O O O Si Si O O O O Si O Si O Si O Hf Hf O Hf Hf Hf O O Hf Hf O O Hf Hf O Hf O O O O O O O Hf O Hf Hf O O O Hf O O O O O O Hf O O Hf O O O Hf O O O Hf O O O Hf O Hf O O O O O O O Hf Hf O Hf Hf O O O O Ba O Y Y O Ba O O O", "tags": "000101010101000101100110101010011100000101101001111000110010110010111110122221212221221211212122211112212211221111111222222112211121212112212111111111111", "positions_angstrom": [[4.192, 7.309, 6.274], [10.113, 2.678, 6.95], [5.676, 0.878, 5.152], [3.647, 4.469, 12.653], [7.445, 2.252, 6.658], [8.37, 5.269, 14.473], [2.158, 2.069, 6.429], [4.992, 8.542, 13.69], [2.629, 6.923, 6.047], [1.1, 1.783, 12.308], [1.363, 6.406, 8.375], [3.13, 2.962, 10.664], [7.486, 5.762, 8.609], [6.693, 7.176, 8.496], [5.198, 10.013, 5.972], [8.145, 0.317, 9.771], [8.448, 8.192, 6.408], [7.725, 5.132, 10.083], [8.994, 6.622, 11.932], [10.499, 6.681, 6.007], [5.989, 3.708, 5.285], [4.289, 0.335, 11.43], [6.368, 4.265, 13.131], [3.377, 1.341, 7.225], [10.137, 9.048, 12.71], [1.363, 6.176, 6.747], [9.283, 10.45, 12.634], [5.959, 2.256, 6.035], [4.966, 6.014, 9.932], [1.162, 3.162, 7.111], [6.44, 9.789, 6.993], [0.717, 7.413, 10.933], [1.008, 6.124, 9.954], [9.069, 0.192, 11.053], [8.837, 1.728, 7.255], [5.156, 6.067, 5.915], [8.263, 9.516, 8.811], [6.666, 4.734, 7.655], [5.213, 7.354, 9.112], [7.883, 3.94, 13.687], [4.788, 8.552, 5.368], [5.865, 8.939, 12.341], [2.227, 5.391, 10.704], [4.737, 2.256, 7.135], [6.625, 0.4, 10.386], [1.644, 3.34, 8.666], [6.424, 5.077, 6.061], [5.506, 9.832, 11.014], [8.1, 10.426, 13.655], [2.372, 1.155, 13.075], [1.203, 3.417, 12.354], [8.926, 6.031, 7.925], [8.643, 1.626, 8.863], [3.774, 10.405, 6.641], [3.829, 0.446, 13.014], [8.963, 5.184, 11.175], [4.245, 7.67, 7.872], [7.83, 5.786, 5.56], [4.708, 6.975, 14.0], [1.404, 4.589, 6.424], [0.381, 6.875, 13.746], [10.342, 7.483, 12.338], [8.938, 6.659, 6.415], [8.978, 0.225, 6.643], [10.345, 1.136, 13.067], [2.813, 1.052, 8.722], [10.262, 5.087, 10.213], [2.12, 2.142, 9.679], [1.083, 1.437, 10.694], [2.475, 4.139, 11.649], [5.14, 8.79, 9.878], [8.029, 9.513, 7.201], [6.494, 7.258, 17.097], [9.684, 1.626, 22.421], [4.436, 9.459, 21.32], [0.938, 8.02, 22.844], [6.185, 1.624, 22.421], [0.938, 3.473, 17.218], [9.684, 6.875, 22.42], [4.322, 6.924, 18.44], [2.686, 8.343, 21.027], [7.934, 9.462, 21.323], [2.686, 6.872, 22.417], [9.81, 2.205, 17.494], [0.932, 5.58, 22.786], [0.935, 4.209, 21.318], [9.798, 5.964, 18.738], [7.93, 5.582, 22.793], [2.748, 0.339, 18.553], [9.342, 10.008, 16.99], [7.936, 2.774, 22.847], [4.384, 1.718, 18.623], [6.186, 3.095, 21.032], [1.042, 6.92, 18.576], [7.936, 8.024, 22.848], [4.435, 8.021, 22.846], [7.934, 4.212, 21.321], [4.536, 9.723, 19.12], [4.816, 4.979, 14.092], [6.154, 0.671, 18.716], [7.864, 1.783, 19.019], [2.685, 3.092, 21.026], [4.433, 2.771, 22.846], [10.02, 5.814, 15.312], [7.93, 0.333, 22.796], [9.673, 0.373, 20.836], [6.517, 9.958, 17.161], [4.533, 4.487, 19.211], [0.938, 2.771, 22.845], [2.681, 0.368, 20.835], [2.694, 5.851, 18.798], [9.571, 7.295, 16.644], [4.399, 3.734, 15.459], [4.555, 3.38, 17.421], [9.486, 4.729, 17.151], [0.887, 10.179, 19.138], [6.272, 4.546, 17.265], [0.936, 9.459, 21.319], [9.684, 8.347, 21.032], [6.18, 0.372, 20.836], [0.932, 0.33, 22.788], [4.435, 4.21, 21.319], [2.682, 5.618, 20.834], [6.316, 2.051, 17.016], [7.997, 9.699, 19.213], [6.186, 6.872, 22.42], [6.179, 5.621, 20.834], [8.057, 8.465, 17.507], [0.832, 4.374, 19.139], [2.823, 9.638, 16.975], [4.436, 0.33, 22.791], [7.894, 2.693, 14.675], [6.186, 8.345, 21.032], [5.671, 9.158, 14.992], [9.673, 5.622, 20.835], [6.232, 5.956, 18.676], [7.96, 3.246, 17.595], [9.685, 3.096, 21.032], [2.685, 1.623, 22.418], [9.574, 0.539, 18.68], [4.435, 5.579, 22.79], [7.93, 4.482, 19.206], [8.105, 7.049, 18.995], [2.049, 1.844, 17.398], [5.621, 3.668, 10.58], [8.704, 3.953, 12.205], [4.747, 8.61, 17.025], [6.673, 0.762, 15.06], [2.766, 4.532, 17.333], [0.825, 9.6, 15.418], [0.812, 4.347, 15.433], [3.56, 9.382, 13.503], [4.95, 1.192, 13.847]]}, "structure_after_r2SCAN": {"cell_angstrom": [10.5, 10.5, 28.0], "elements": "Si O O O O O O Si O Si O O Si O Si Si O O O O O O O Si O Si Si Si O Si O O Si O Si O O O Si Si O O O O O O Si Si O O O O O O Si Si O O O O O Si Si O O O O Si O Si O Si O Hf Hf O Hf Hf Hf O O Hf Hf O O Hf Hf O Hf O O O O O O O Hf O Hf Hf O O O Hf O O O O O O Hf O O Hf O O O Hf O O O Hf O O O Hf O Hf O O O O O O O Hf Hf O Hf Hf O O O O Ba O Y Y O Ba O O O", "tags": "000101010101000101100110101010011100000101101001111000110010110010111110122221212221221211212122211112212211221111111222222112211121212112212111111111111", "positions_angstrom": [[4.192, 7.309, 6.274], [10.113, 2.678, 6.95], [5.676, 0.878, 5.152], [3.884, 4.591, 12.626], [7.445, 2.252, 6.658], [8.956, 5.512, 14.568], [2.158, 2.069, 6.429], [5.215, 8.85, 13.752], [2.629, 6.923, 6.047], [1.26, 1.98, 12.326], [1.363, 6.406, 8.375], [3.272, 3.125, 10.593], [7.486, 5.762, 8.609], [6.693, 7.176, 8.496], [5.198, 10.013, 5.972], [8.179, 0.328, 9.771], [8.448, 8.192, 6.408], [7.78, 5.25, 10.111], [9.112, 6.934, 11.836], [10.499, 6.681, 6.007], [5.989, 3.708, 5.285], [4.282, 0.384, 11.312], [6.633, 4.989, 13.294], [3.377, 1.341, 7.225], [10.306, 9.27, 12.684], [1.363, 6.176, 6.747], [9.433, 10.656, 12.633], [5.959, 2.256, 6.035], [5.008, 6.017, 9.947], [1.162, 3.162, 7.111], [6.44, 9.789, 6.993], [0.814, 7.677, 10.733], [1.105, 6.271, 9.954], [9.117, 0.305, 11.05], [8.837, 1.728, 7.255], [5.156, 6.067, 5.915], [8.263, 9.516, 8.811], [6.666, 4.734, 7.655], [5.213, 7.354, 9.112], [8.134, 4.414, 13.713], [4.788, 8.552, 5.368], [5.945, 9.066, 12.298], [2.322, 5.592, 10.757], [4.737, 2.256, 7.135], [6.651, 0.44, 10.346], [1.644, 3.34, 8.666], [6.424, 5.077, 6.061], [5.524, 9.884, 10.945], [8.249, 10.683, 13.649], [2.548, 1.376, 13.106], [1.397, 3.606, 12.353], [8.926, 6.031, 7.925], [8.643, 1.626, 8.863], [3.774, 10.405, 6.641], [4.022, 0.714, 12.902], [9.047, 5.465, 11.139], [4.245, 7.67, 7.872], [7.83, 5.786, 5.56], [4.85, 7.335, 14.22], [1.404, 4.589, 6.424], [0.779, 7.062, 13.406], [10.516, 7.755, 12.168], [8.938, 6.659, 6.415], [8.978, 0.225, 6.643], [10.484, 1.356, 13.046], [2.813, 1.052, 8.722], [10.354, 5.266, 10.231], [2.24, 2.22, 9.68], [1.242, 1.553, 10.749], [2.672, 4.31, 11.622], [5.149, 8.806, 9.855], [8.029, 9.513, 7.201], [7.333, 7.856, 16.987], [10.611, 2.32, 22.299], [5.363, 10.153, 21.198], [1.864, 8.714, 22.722], [7.112, 2.318, 22.299], [1.877, 4.168, 17.093], [10.611, 7.569, 22.298], [5.227, 7.584, 18.466], [3.613, 9.037, 20.905], [8.861, 10.156, 21.201], [3.613, 7.566, 22.295], [10.798, 2.831, 17.375], [1.859, 6.274, 22.664], [1.862, 4.903, 21.196], [10.695, 6.603, 18.626], [8.857, 6.276, 22.671], [3.695, 1.048, 18.491], [10.277, 10.579, 16.901], [8.863, 3.468, 22.725], [5.355, 2.352, 18.735], [7.112, 3.789, 20.91], [1.905, 7.595, 18.35], [8.863, 8.717, 22.725], [5.362, 8.714, 22.724], [8.861, 4.906, 21.199], [5.439, 10.369, 19.011], [4.901, 5.308, 14.149], [7.094, 1.259, 18.587], [8.798, 2.418, 18.879], [3.612, 3.786, 20.904], [5.36, 3.465, 22.723], [10.656, 6.244, 15.147], [8.857, 1.027, 22.674], [10.6, 1.067, 20.714], [7.341, 10.533, 16.956], [5.365, 5.136, 19.099], [1.865, 3.465, 22.723], [3.608, 1.062, 20.713], [3.575, 6.529, 18.669], [10.338, 7.888, 16.3], [5.108, 3.9, 15.413], [5.33, 3.891, 17.415], [10.382, 5.324, 17.066], [1.82, 10.882, 19.017], [7.099, 5.105, 17.177], [1.863, 10.153, 21.197], [10.611, 9.041, 20.91], [7.107, 1.066, 20.713], [1.859, 1.024, 22.666], [5.362, 4.904, 21.196], [3.609, 6.312, 20.712], [7.122, 2.626, 16.986], [8.862, 10.353, 19.056], [7.112, 7.566, 22.298], [7.106, 6.315, 20.712], [8.904, 9.093, 17.317], [1.796, 5.067, 19.003], [3.712, 10.404, 16.886], [5.363, 1.023, 22.669], [8.119, 3.03, 14.461], [7.113, 9.039, 20.91], [5.995, 9.606, 14.908], [10.6, 6.316, 20.712], [7.108, 6.558, 18.538], [8.804, 3.858, 17.495], [10.612, 3.79, 20.91], [3.612, 2.317, 22.296], [10.495, 1.168, 18.537], [5.362, 6.272, 22.668], [8.834, 5.133, 19.074], [9.032, 7.706, 18.809], [3.228, 2.737, 17.434], [5.848, 3.672, 10.923], [8.822, 4.283, 12.208], [5.543, 9.188, 17.018], [6.913, 1.279, 14.915], [3.696, 5.349, 17.094], [1.656, 9.828, 15.399], [1.704, 5.005, 15.293], [3.798, 9.722, 13.595], [5.231, 1.571, 13.461]]}, "run_times": ["melt and quench of 2 cells with the learned potential PET-MAD, 64 runs (153 atoms): 1,870 to 5,090 s each on 4 vCPUs (AMD EPYC, Intel Xeon).", "r²SCAN relaxation, 128 runs (153 atoms): 103 to 1,250 s each on 16 vCPUs (AMD EPYC, Intel Xeon).", "HSE06 single point, 4 runs (153 atoms): 381 to 768 s each on 16 vCPUs (AMD EPYC, Intel Xeon)."]}